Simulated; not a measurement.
{"step": "SiH2F2* → SiH2F* + F*", "face": "C49-TiSi₂(021)", "about": "Part of a network of reactions for the thermal atomic layer deposition of TiSi2 on itself. The slab was cut from the crystal at rev-vdW-DF2's lattice (a = 3.537, b = 13.585, c = 3.572 Å), and is 8.6 Å thick, with its lowest 56% of atoms held and Si outermost. In rev-vdW-DF2 it had the lowest surface energy, by only 0.1%, of 34 endings of 9 low-index faces that aren't polar, each in its smallest cell, at chemical potentials midway between those of the film's equilibria with its two neighbouring solids. In rev-vdW-DF2's tests of this slab with Cl, CO and an adatom, a finer k-mesh than the energies' moved an energy of adsorption by up to 0.010 eV (0.7%), a wider cell (where the site was the same) by 0.01 eV (0.8%), and more held layers by 0.04 eV (3.3%), where the percentages are of those energies' mean size. By rev-vdW-DF2's static energies this ending would take up more Si even at the film's Si-poor limit, so a lone fragment here binds to a face that would probably be partly covered. The solid TiSi2 of a cycle's reactions is the usual form, against which this one's static energy is -0.015 eV an atom in rev-vdW-DF2. The film is taken to be this form of the crystal, though it may grow in another, or be amorphous.", "method": "Plane-wave PAW DFT in our DFT code. rev-vdW-DF2 made the structures and vibrations, from starts that learned potentials proposed, and r²SCAN+rVV10, optB88-vdW and RPBE are single points on those structures. optB88-vdW is close kin to rev-vdW-DF2, so their agreement shows little, and RPBE has no dispersion, so it binds large fragments too weakly. A star marks what is adsorbed. Each fragment is alone in its cell on a clean face, where a film that grows is crowded and rough. Energies are electronic, with no zero-point energy unless they say so. The slab is Ti30Si60, with its lowest 50 atoms held, in a cell of 1.36 nm² by 27.5 Å, with a dipole correction. Its k-mesh is 2×2 shifted for structures and 3×3 for energies, which are extrapolated from a Gaussian smearing of 0.2 eV. Each energy had a search for lower electronic states. rev-vdW-DF2's also tested for a magnet, and the other methods have spin only where it found one. Wavenumbers are with the slab held still, so by the reduced mass the stretch of a bond to one of its atoms is too low, by up to about half where that atom is much the lighter. Reactants and products are each at their lowest found, and apart, from runs that aren't among those timed here. For a metal complex that any cycle doses, a whole silane, H2, O2, O3 and N2O, that is only among the forms in which it lands from the gas. Free molecules and solids were relaxed in rev-vdW-DF2 too, in cells and meshes of their own, and each method has one cutoff for them and the slab. Atoms count as bonded within 1.22 times the sum of their covalent radii plus 0.1 Å, and hollows of different stacking aren't told apart.", "search": "The learned potential PET-MAD began 18 scans and 40 guesses with the bonds half made, and refined the lowest, which it also tried at 24 other places. Another learned potential climbed from 32 copies of the lowest tops. DFT tried 3 of the lowest paths, and a lower one may exist. Moves between sites and conformers are taken to be faster than the step. One calculator jumped between all these structures, which is the likely cause of any warning on its trajectory's energy.", "known_errors": ["Against 15 barriers of small molecules on Ru, Rh, Ir and NiAl, derived from measurements (three are those of functionals that match molecular beams, one of them RPBE), the mean absolute error was 0.41 eV (46% of the mean size) in rev-vdW-DF2, 0.50 (55%) in r²SCAN+rVV10, 0.35 (39%) in optB88-vdW and 0.16 (18%) in RPBE. On average rev-vdW-DF2 put the 7 from the gas 0.56 eV (77%) too low, the 5 splittings on the surface 0.29 eV (31%) too low and the 3 recombinations 0.28 eV (22%) too high. In rev-vdW-DF2, 29 differences between them of over 0.2 eV (0.87 on average) were 58% off, and 86% had the right sign. So rev-vdW-DF2 missed our pass mark (0.2 eV and 25%, with differences under 50% off and 85% right in sign). RPBE met it. Trends between faces are barely tested. No measured case had a halogen, a precursor or a large ligand, or was on Mo or a silicide.", "A random 162 steps were searched again on PET-MAD alone, about three times as hard and from another seed. In rev-vdW-DF2 its top was over 0.1 eV lower (about 14% of a typical barrier) in 24, and that much higher in 11. Only 10 of the lower ones were converged saddles that lead to the products, and those were at most 0.5 eV lower.", "As a test of the program alone, VASP made r²SCAN+rVV10 single points on the same structures for 1099 steps of smaller fragments without spin. Its barriers differed from our DFT code's by a mean 0.004 eV (0.6% of their mean size), and by at most 0.03."], "outcome": "The top is a saddle that was converged on DFT's forces, with a negative curvature along its mode. DFT relaxations from its two sides gave the structures before and after it. Those could stop at 0.05 eV/Å, so either may be a shelf and no true minimum.", "top_above_the_reactants_eV": {"rev-vdW-DF2": 0.64, "r²SCAN+rVV10": 0.69, "optB88-vdW": 0.68, "RPBE": 0.8, "range": "0.16 eV, 23% of their mean size (0.05 eV without RPBE)"}, "top_above_the_free_molecule_eV": {"rev-vdW-DF2": 0.42, "r²SCAN+rVV10": 0.44, "optB88-vdW": 0.46, "RPBE": 1.13, "range": "0.71 eV, 116% of their mean size (0.04 eV without RPBE)", "signs": "agree"}, "reaction_energy_eV": {"rev-vdW-DF2": -0.63, "r²SCAN+rVV10": -0.74, "optB88-vdW": -0.6, "RPBE": -0.47, "range": "0.27 eV, 44% of their mean size (0.14 eV without RPBE)", "signs": "agree"}, "rates": {"about": "By transition-state theory, at kT/h over the highest in free energy of the top and the two sides, with no tunnelling, diffusion or count of equivalent paths. Where two fragments meet, a constant is per site, and is to be multiplied by both coverages. The adsorbate's atoms vibrate harmonically on a rigid slab, with imaginary modes and those under 50 cm⁻¹ raised to that, which understates the entropy of what is loosely bound.", "°C": [200, 300, 400], "forward": {"rev-vdW-DF2_zero_point_change_to_the_top_eV": -0.04, "rev-vdW-DF2_prefactor_over_the_top_at_300_°C_per_s": "4.9e+11", "log10_rate_constant_per_s": {"rev-vdW-DF2": [5.3, 6.4, 7.2], "r²SCAN+rVV10": [4.8, 6.0, 6.9], "optB88-vdW": [4.9, 6.1, 6.9], "RPBE": [3.6, 5.0, 6.0], "range": [1.7, 1.4, 1.2], "range_without_RPBE": [0.5, 0.4, 0.3]}}, "backward": {"rev-vdW-DF2_zero_point_change_to_the_top_eV": -0.02, "rev-vdW-DF2_prefactor_over_the_top_at_300_°C_per_s": "3.1e+12", "log10_rate_constant_per_s": {"rev-vdW-DF2": [-0.8, 1.5, 3.1], "r²SCAN+rVV10": [-2.6, 0.1, 1.9], "optB88-vdW": [-0.9, 1.4, 3.1], "RPBE": [-0.9, 1.4, 3.1], "range": [1.8, 1.4, 1.2], "range_without_RPBE": [1.8, 1.4, 1.2]}}, "from_the_gas": {"about": "Of an ideal gas that is trapped at every collision, and then either leaves or takes this step, on 15 sites a nm².", "collisions_per_site_and_s_at_10_Pa": [9800.0, 8900.0, 8200.0], "log10_chance_per_collision": {"rev-vdW-DF2": [-8.7, -7.9, -7.2], "r²SCAN+rVV10": [-8.9, -8.0, -7.3], "optB88-vdW": [-9.2, -8.2, -7.5], "RPBE": [-16.3, -14.1, -12.5], "range": [7.6, 6.2, 5.3], "range_without_RPBE": [0.5, 0.3, 0.3]}}}, "in_rev-vdW-DF2": {"apart": {"SiH2F2*": "Si to 1 Ti; H to 1 Ti", "F*": "F to 1 Si and 1 Ti", "SiH2F*": "Si to 1 Si and 1 Ti; H to 1 Ti"}, "along_the_path": {"before": {"eV_against_the_top_on_the_structures_mesh": -0.62, "parting_Si2–F5_Å": 1.6, "bonded": "Si to 1 Ti; H to 1 Ti"}, "top": {"eV_against_the_top_on_the_structures_mesh": 0.0, "parting_Si2–F5_Å": 1.93, "bonded": "Si to 1 Si and 1 Ti; H to 1 Ti; F to 1 Si"}, "after": {"eV_against_the_top_on_the_structures_mesh": -1.21, "parting_Si2–F5_Å": 3.75, "bonded": "Si to 1 Si and 1 Ti; H to 1 Ti; F to 1 Si and 1 Ti"}}, "at_the_top": {"bonds_to_the_slab_Å": {"Si2–Si(s)": [2.44], "Si2–Ti(s)": [2.85], "H3–Ti(s)": [1.91], "F5–Si(s)": [1.95]}, "own_bonds_Å": {"F1–Si2": 1.64, "Si2–H3": 1.63, "Si2–H4": 1.49, "Si2–F5": 1.93}, "bader_charge_e": -0.71, "bader_charges_e": {"F1": -0.87, "Si2": 2.31, "H3": -0.63, "H4": -0.62, "F5": -0.89}, "work_function_eV": {"clean": 4.95, "with_it": 5.07}, "d_band_centre_of_the_bonded_atoms_when_clean_eV": 1.01, "largest_move_of_a_slab_atom_Å": 0.21, "wavenumbers_cm-1": "175i 67 88 151 178 272 296 342 610 763 772 807 1202 1448 2175", "structure_Å": "F1 0.00 0.00 2.16; Si2 -1.47 -0.07 1.44; H3 -1.39 1.49 0.99; H4 -2.42 -0.02 2.58; F5 -1.12 -1.97 1.33; Ti(s) -1.20 1.52 -0.92; Si(s) -2.99 -0.54 -0.40; Si(s) -0.28 -2.70 -0.27"}}, "notes": ["SiH2F2* is taken as it lands from the gas, with no full bond from its Si to the slab. A form with one may be much lower, and may be the one in which it lands on another face.", "In RPBE the reactant lies above the free molecule at this structure, so that method's rates here mean little."], "run_times": ["a search for a fragment's poses with the learned potential PET-MAD (95 atoms): 497 s on 16 vCPUs (AMD EPYC).", "a search for a step's saddles with the learned potential PET-MAD (95 atoms): 1,931 s on 16 vCPUs (AMD EPYC).", "rev-vdW-DF2 search for a saddle and its ends in our DFT code, with the learned potential PET-MAD choosing the steps, 2 runs (95 atoms): 995 to 3,160 s each on 16 vCPUs (Intel Xeon).", "rev-vdW-DF2 relaxation of a slab in our DFT code (90 atoms): 52 s on 16 vCPUs (Intel Xeon).", "rev-vdW-DF2 single point on a slab in our DFT code, with a search for lower electronic states, 3 runs (90 to 95 atoms): 22 to 1,051 s each on 16 vCPUs (AMD EPYC, Intel Xeon).", "r²SCAN+rVV10 single point on a slab in our DFT code, with a search for lower electronic states, 2 runs (90 to 95 atoms): 124 to 351 s each on 16 vCPUs (AMD EPYC, Intel Xeon).", "optB88-vdW single point on a slab in our DFT code, with a search for lower electronic states, 2 runs (90 to 95 atoms): 48 to 68 s each on 16 vCPUs (AMD EPYC, Intel Xeon).", "RPBE single point on a slab in our DFT code, with a search for lower electronic states, 2 runs (90 to 95 atoms): 36 to 38 s each on 16 vCPUs (AMD EPYC).", "searches for saddles and their ends with a learned potential, and not DFT (95 atoms): 17 s on one shared H100.", "rev-vdW-DF2 force constants of an adsorbate by finite differences in our DFT code (95 atoms): 847 s on 16 vCPUs (Intel Xeon)."]}